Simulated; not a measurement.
{"material": "amorphous W₇₆Zr₂₄", "nominal_atomic_percent": {"W": 76.0, "Zr": 24.0}, "how_its_cells_were_made": "The learned potential PET-MAD-S 1.6 cooled 6 melts of about 100 atoms (starting temperature 2800 to 3300 K) at 24 to 230 K/ps, with its pressure corrected to DFT's, to 45% of their starting temperature, and then to 300 K in a few ps. VASP, in r²SCAN at one k-point, without spin, then relaxed each glass's atoms and volume at 0 K. So fast a quench leaves more disorder than a real glass has, and the composition may really crystallise or unmix.", "cell": "Number 6 of 6. One cell's values scatter about the glass's.", "atoms_in_the_cell": {"W": 76, "Zr": 24}, "structure": {"method": "A learned potential's quench, relaxed in r²SCAN by VASP.", "cubic_cell_side_angstrom": 12.163, "positions_angstrom": {"W": [[5.16, 1.87, 3.69], [3.54, 6.29, 4.28], [1.88, 6.18, 11.75], [8.05, 3.49, 9.87], [0.02, 9.6, 3.52], [10.96, 7.69, 8.78], [10.5, 5.95, 2.06], [6.06, 7.56, 11.09], [9.37, 0.85, 2.5], [7.92, 4.95, 2.0], [3.32, 0.12, 4.43], [3.11, 4.95, 2.18], [3.79, 8.89, 11.46], [6.98, 10.14, 10.3], [2.99, 1.21, 10.37], [3.54, 7.66, 1.56], [7.32, 1.0, 10.46], [5.38, 8.35, 3.65], [5.89, 5.28, 9.51], [9.54, 11.37, 6.47], [5.36, 2.66, 11.08], [5.82, 6.47, 1.73], [5.61, 2.83, 8.25], [6.96, 11.0, 7.89], [11.33, 11.32, 1.54], [7.9, 2.44, 0.5], [2.8, 9.24, 3.65], [0.81, 5.93, 9.13], [1.07, 1.4, 5.0], [0.4, 4.07, 1.19], [4.98, 11.54, 11.46], [11.96, 1.7, 2.62], [8.5, 7.16, 0.48], [11.17, 11.84, 4.41], [4.86, 5.36, 7.07], [2.89, 3.42, 0.02], [4.52, 10.73, 6.45], [11.02, 9.23, 6.13], [6.98, 4.97, 11.8], [2.17, 11.17, 11.7], [7.64, 2.68, 3.33], [1.55, 10.6, 5.7], [10.04, 3.41, 2.32], [8.98, 7.18, 6.84], [2.21, 5.72, 6.78], [10.34, 2.47, 9.07], [2.44, 2.39, 2.75], [11.43, 6.57, 11.55], [5.64, 10.95, 4.11], [4.38, 5.54, 11.73], [11.79, 0.47, 7.07], [1.56, 11.7, 2.62], [1.24, 9.06, 0.91], [6.66, 3.28, 5.71], [5.41, 3.44, 1.5], [1.14, 1.35, 0.32], [0.9, 6.82, 2.17], [1.11, 8.52, 10.43], [7.75, 0.38, 4.78], [3.73, 0.97, 1.03], [10.61, 8.52, 1.57], [6.54, 6.55, 5.53], [10.53, 7.52, 4.18], [9.0, 9.34, 8.28], [0.36, 0.96, 9.64], [5.41, 0.9, 6.19], [10.36, 5.06, 9.05], [9.75, 4.58, 11.81], [7.67, 4.99, 7.57], [5.14, 0.36, 8.98], [11.82, 11.01, 11.26], [8.43, 6.66, 9.9], [8.06, 7.36, 3.26], [3.93, 10.53, 1.74], [1.24, 8.19, 7.7], [5.69, 4.81, 3.85]], "Zr": [[8.07, 1.62, 7.49], [3.41, 3.31, 5.46], [9.94, 9.05, 11.0], [3.14, 3.97, 9.13], [7.48, 9.36, 5.59], [9.01, 4.98, 4.74], [0.35, 3.64, 10.61], [6.47, 0.3, 1.81], [3.34, 10.25, 8.99], [6.27, 8.07, 8.18], [1.09, 7.54, 4.98], [0.53, 4.38, 4.06], [2.62, 0.82, 7.41], [8.98, 10.24, 3.22], [8.7, 11.34, 0.21], [0.5, 3.26, 7.3], [3.5, 7.05, 9.25], [11.41, 5.92, 6.56], [0.01, 10.46, 8.58], [10.29, 2.25, 5.17], [6.49, 9.32, 1.15], [3.85, 8.13, 6.32], [9.64, 11.89, 9.45], [10.52, 1.67, 11.96]]}}, "density": {"method": "The volume that VASP's r²SCAN gave after the learned potential's quench.", "known_error": "Against 31 measured amorphous metals it was 3% high on average, and its root-mean-square error in a change was 9%.", "g_per_cm3": 14.9}, "resistivity": {"method": "Calculated by the Kubo–Greenwood formula, in r²SCAN without spin, by our plane-wave PAW DFT code, at 500 eV on a shifted 3×3×3 mesh. The formula's delta function is broadened to a half-width of 0.1 eV at 1/e of its height. The conductivity is averaged over the axes. The structure is VASP's relaxed one, with no thermal motion, so the temperature enters only by the Fermi function. Spin–orbit coupling, localisation beyond the cell, and a real sample's impurities, voids and surfaces are left out.", "known_error": "It narrowly missed our bar on 93 measured amorphous metals with under 40% of Mn, Fe and Co. It was about 10% low on average, and the root-mean-square error of the logarithm was 26% (32% among films), against 53% for one constant. By a split made afterwards, the 71 that are based on transition metals give 21% against 28%, with 83% of clearly different pairs in the right order, where our bar is 85%. All ten that measure over 300 µΩ cm came out at 0.4 to 0.7 of that. Only one of the 93 held nitrogen, and none was a boride or phosphide of an early transition metal.", "cautions": ["Some of these results are doubtful; see the notes after them."], "at_300_k_microohm_cm": 148.0, "at_other_broadenings_microohm_cm": {"0.05 eV": 153.0, "0.2 eV": 145.0, "0.4 eV": 139.0}, "notes_on_the_results": {"cautions": ["In this cell, Bragg reflections are stronger than in most of our glasses, and such partial order can lower the resistivity.", "In this cell, the program found no broadening at which the conductivity is level at 300 K.", "Among the checked alloys that were calculated at 100 to 200 µΩ cm, one constant did as well as this method (22%), so a small difference from another such alloy may not be real."]}}, "density_of_states": {"method": "Our sums over the same levels, in r²SCAN without spin, by our plane-wave PAW DFT code, each broadened by exp(−x²/s²) with s = 0.15 eV, and counting both spins.", "known_error": "It wasn't checked against measurements. A measured Sommerfeld coefficient is larger than the bare one, by the electrons' coupling to vibrations and spins.", "at_the_fermi_level_per_ev_and_atom": 0.77}, "run_times": ["r²SCAN ground state and Kubo–Greenwood sums in our DFT code (100 atoms): 354 s on 16 vCPUs (AMD EPYC)."]}